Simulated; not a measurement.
{"material": "amorphous SiO₂/largely crystalline HfO₂ with an oxide layer of B, at 10.9×10¹⁴ cations/cm²", "family": "thinner and thicker dipole layers between amorphous silica and largely crystalline hafnia", "design": {"dopant": "B", "codopant": null, "share": 50, "cations": 12}, "added_cations_1e14_per_cm2": {"B": 10.88}, "method": "Learned potentials made this structure. NEP89 quenched the two films, and PET-MAD relaxed them, and then, with every mass set to 25 u, melted the middle of the stack at 5000 K, held it at 3200 K for 4.5 ps, cooled it to 1400 K in 9 ps and then to 100 K, and relaxed it. r²SCAN at 500 eV (PAW, Γ point, dipole correction) then relaxed it for up to 12 steps, towards 0.12 eV/Å. Atoms tagged 0 stayed where the potentials put them, and those tagged 2 moved as one body. The undoped stacks' and crystalline oxides' values were calculated beforehand in the DFT code, with the same PAW files. A threshold shift is the vacuum step of a blank, which is the same stack with a layer of HfO₂, less this stack's. The blank's layer has as many cations as this one. What HSE06 adds to the blank is taken from a blank with eight. No cell was tested for whether bonds still join the silica to the hafnia.", "check_against_measurements": "At this dose the method failed its check. With La, Al and Y, mean shifts from the blank were 0.37 V off, where predicting no shift gives 0.29, though the three came out in the measured order. From the stack with no layer, which wasn't the check's zero, they were 0.20 V off. The measured values were interpolated or scaled from other doses, and the other elements and quantities are unchecked at this one. No measured shift was compared for B.", "limits": "There is no silicon channel, gate metal or fixed charge, and the layer was put at the interface by hand. The potentials have no explicit long-range electrostatics. PET-MAD's energies favour large dipoles more than r²SCAN's do, so it probably exaggerates differences between layers. The slab's free faces can set its gap. The melt's height is fixed by an assumed volume for each oxide, which the added thickness mostly repeats.", "note": "This is one small glass. Its step scatters from glass to glass by 0.6 to 1.2 V, depending on the layer, so only the mean of many is a prediction. A state's shares are as the DFT code divides it among the atoms, and another division would give other shares.", "zero_of_the_shifts": "The blank only adds HfO₂ to HfO₂, which should shift nothing, yet its vacuum step lies 0.41 ± 0.05 V from that of the stack with no layer, for an unknown cause. So the zero of these shifts is unsure by about that much, and those from the blank were mostly more negative than the measured ones. This layer's mean shift is negative from the blank and positive from the stack with no layer, so the calculation doesn't show which way it moves a threshold.", "threshold_shift_of_all_cells_V": {"mean": -0.184, "standard_error": 0.105, "cells": 127, "mean_from_the_stack_with_no_layer": 0.22}, "r2SCAN": {"vacuum_step_hafnia_less_silica_eV": -1.895, "slab_gap_eV": 3.945, "highest_filled_state_shares": {"O": 0.95, "Si": 0.0, "Hf": 0.04, "B": 0.01}, "lowest_empty_state_shares": {"O": 0.39, "Si": 0.0, "Hf": 0.61, "B": 0.0}, "threshold_shift_V": 0.222, "largest_force_left_eV_per_angstrom": 0.099, "dopants": {"B": {"effective_coordination_number": 2.97, "oxygen_bond_angstrom": 1.371, "share_of_its_oxygens_on_Si": 0.34, "share_of_its_oxygens_on_Hf": 0.56}}, "Si_O_Si_bridges": 42, "oxygens_on_one_Si": 12, "O_O_bonds": 0}, "structure_from_the_learned_potentials": {"cell_angstrom": [10.5, 10.5, 30.0], "elements": "O O O O O Si Si O Si Si Si Si O O O O O O Si O O O Si O Si Si O Si Si O O O O O O Si O O O O Si O O O O Si Si Si O O O Si Si Si O O O O O O O Si O O O Si O O Si Si O O Hf O O O Hf Hf O O O O Hf O O Hf O O Hf O Hf O O O Hf O O O O O Hf Hf O O O O O O O Hf O O O O O O O Hf Hf Hf Hf O O O O O Hf O O Hf Hf O O Hf Hf O O Hf Hf O Hf Hf O O B O B B B B B O O O O O O B O O O B O O O O B B O O O B B O", "tags": "000111011101001011000011101100111010001100010100101011000010011110001111122112112121112111222211122221122222211211121122211122222212112112111221111111111111111111111111111111", "positions_angstrom": [[0.65, 7.372, 8.814], [7.923, 1.244, 9.043], [8.606, 9.774, 6.03], [2.999, 2.114, 12.878], [5.28, 8.7, 10.686], [8.0, 6.738, 10.155], [7.054, 9.508, 6.473], [6.964, 6.852, 11.399], [8.216, 2.778, 9.423], [5.407, 7.245, 11.355], [3.577, 5.791, 7.405], [4.758, 10.163, 11.106], [9.646, 9.429, 8.338], [1.666, 3.479, 5.478], [8.948, 8.022, 10.311], [0.365, 2.667, 7.576], [0.282, 4.679, 12.119], [2.475, 6.572, 11.472], [6.63, 6.561, 7.208], [2.725, 1.775, 7.1], [2.504, 6.864, 6.806], [7.392, 6.573, 8.653], [1.484, 1.502, 13.013], [1.027, 1.059, 11.546], [7.436, 2.681, 12.283], [6.426, 0.661, 8.78], [5.57, 0.643, 10.131], [9.443, 4.289, 11.341], [10.016, 9.482, 6.77], [9.395, 3.806, 5.706], [9.593, 3.064, 10.252], [8.944, 5.476, 10.399], [5.073, 0.012, 12.651], [0.58, 0.2, 6.587], [8.126, 1.34, 12.911], [1.262, 1.297, 7.59], [8.175, 3.65, 8.018], [7.003, 2.709, 5.779], [7.106, 2.903, 10.675], [4.782, 6.106, 10.405], [0.353, 3.848, 6.43], [1.536, 0.612, 9.018], [5.041, 6.431, 7.497], [8.455, 7.357, 19.261], [3.737, 4.37, 6.659], [2.96, 7.252, 12.897], [5.783, 1.675, 6.088], [3.136, 2.977, 6.094], [8.416, 3.941, 12.544], [4.432, 2.27, 5.361], [3.19, 10.248, 10.807], [7.929, 3.869, 6.432], [3.265, 5.552, 10.434], [1.647, 0.027, 10.494], [6.676, 9.743, 8.046], [6.801, 7.912, 6.303], [5.627, 1.62, 7.723], [6.175, 0.134, 5.647], [4.596, 7.331, 12.762], [0.434, 5.36, 7.046], [0.163, 8.031, 6.353], [10.249, 8.513, 9.523], [0.722, 9.218, 10.576], [6.081, 2.83, 13.147], [2.252, 8.738, 12.993], [0.928, 6.899, 7.259], [2.892, 5.455, 8.837], [7.207, 5.324, 6.321], [5.327, 0.121, 14.232], [3.26, 3.716, 12.764], [3.246, 4.098, 11.173], [2.02, 4.35, 13.564], [9.278, 5.481, 16.803], [1.546, 0.206, 22.626], [10.29, 8.311, 24.636], [7.26, 9.161, 20.423], [5.313, 10.143, 20.488], [3.293, 1.623, 23.109], [0.48, 10.014, 17.089], [1.706, 0.425, 19.445], [6.795, 0.253, 24.581], [8.45, 4.582, 18.62], [10.291, 6.871, 23.112], [2.227, 4.044, 19.201], [3.342, 7.053, 17.301], [10.063, 8.594, 18.496], [5.042, 7.986, 22.822], [10.012, 9.347, 20.462], [1.481, 9.651, 20.788], [1.512, 8.046, 19.325], [5.043, 9.459, 24.211], [8.554, 5.457, 22.626], [3.292, 0.254, 24.582], [8.539, 7.983, 22.824], [1.144, 2.305, 19.791], [3.053, 2.045, 20.976], [0.507, 2.25, 17.951], [6.789, 8.312, 24.639], [5.042, 2.737, 22.819], [6.794, 5.502, 24.581], [5.043, 4.209, 24.21], [1.322, 5.566, 20.437], [8.416, 2.092, 18.804], [10.295, 5.502, 24.586], [3.293, 5.504, 24.584], [3.293, 8.313, 24.637], [8.554, 0.206, 22.626], [1.545, 5.456, 22.627], [10.295, 0.251, 24.584], [9.55, 1.218, 17.095], [2.312, 4.686, 16.834], [8.543, 2.734, 22.824], [3.463, 9.138, 20.89], [10.22, 1.457, 20.996], [0.642, 5.453, 18.331], [1.542, 7.984, 22.826], [1.602, 8.834, 15.344], [1.601, 6.39, 15.958], [3.291, 6.874, 23.111], [6.79, 6.873, 23.112], [1.543, 9.459, 24.212], [7.039, 4.264, 20.835], [10.446, 4.091, 20.599], [8.784, 3.253, 16.81], [5.047, 0.21, 22.626], [10.295, 3.062, 24.633], [8.543, 9.458, 24.211], [6.791, 3.063, 24.635], [1.546, 2.734, 22.822], [1.545, 4.208, 24.211], [8.557, 0.432, 20.333], [3.295, 3.062, 24.636], [5.105, 8.893, 18.955], [5.328, 5.099, 20.507], [6.792, 1.624, 23.11], [6.861, 6.836, 20.883], [10.269, 6.638, 21.031], [8.546, 4.208, 24.211], [3.598, 7.756, 19.276], [6.8, 1.107, 21.011], [8.698, 5.27, 20.522], [10.294, 1.621, 23.11], [5.044, 5.459, 22.625], [3.317, 6.338, 20.828], [1.728, 4.618, 18.024], [1.486, 0.238, 14.03], [1.602, 9.839, 16.358], [7.509, 7.846, 20.139], [4.494, 6.255, 17.37], [0.813, 3.936, 13.129], [8.475, 3.285, 18.149], [5.112, 5.768, 16.281], [7.494, 6.024, 16.215], [6.888, 0.151, 14.568], [2.743, 0.07, 16.536], [10.239, 7.318, 16.946], [6.47, 4.446, 14.842], [5.674, 3.907, 13.896], [0.424, 2.65, 13.462], [4.595, 1.112, 19.438], [0.062, 5.288, 15.377], [8.049, 0.84, 14.222], [4.463, 4.409, 13.581], [4.456, 1.21, 15.173], [2.58, 6.616, 14.308], [4.644, 3.428, 19.938], [1.802, 9.402, 14.076], [3.82, 0.089, 15.694], [4.422, 9.485, 15.08], [8.83, 10.207, 18.329], [9.005, 0.943, 15.17], [6.355, 5.436, 15.794], [4.126, 2.192, 20.094], [4.932, 6.086, 18.698]]}, "structure_after_r2SCAN": {"cell_angstrom": [10.5, 10.5, 30.0], "elements": "O O O O O Si Si O Si Si Si Si O O O O O O Si O O O Si O Si Si O Si Si O O O O O O Si O O O O Si O O O O Si Si Si O O O Si Si Si O O O O O O O Si O O O Si O O Si Si O O Hf O O O Hf Hf O O O O Hf O O Hf O O Hf O Hf O O O Hf O O O O O Hf Hf O O O O O O O Hf O O O O O O O Hf Hf Hf Hf O O O O O Hf O O Hf Hf O O Hf Hf O O Hf Hf O Hf Hf O O B O B B B B B O O O O O O B O O O B O O O O B B O O O B B O", "tags": "000111011101001011000011101100111010001100010100101011000010011110001111122112112121112111222211122221122222211211121122211122222212112112111221111111111111111111111111111111", "positions_angstrom": [[0.65, 7.372, 8.814], [7.923, 1.244, 9.043], [8.606, 9.774, 6.03], [3.07, 2.139, 12.836], [5.33, 8.68, 10.578], [8.024, 6.72, 10.143], [7.054, 9.508, 6.473], [6.996, 6.826, 11.394], [8.22, 2.781, 9.403], [5.45, 7.24, 11.289], [3.577, 5.791, 7.405], [4.773, 10.12, 11.048], [9.646, 9.429, 8.338], [1.666, 3.479, 5.478], [8.959, 8.008, 10.31], [0.365, 2.667, 7.576], [0.32, 4.678, 12.077], [2.509, 6.624, 11.386], [6.63, 6.561, 7.208], [2.725, 1.775, 7.1], [2.504, 6.864, 6.806], [7.392, 6.573, 8.653], [1.556, 1.545, 12.984], [1.082, 1.058, 11.542], [7.457, 2.672, 12.206], [6.426, 0.661, 8.78], [5.584, 0.657, 10.137], [9.478, 4.274, 11.312], [10.016, 9.482, 6.77], [9.395, 3.806, 5.706], [9.603, 3.039, 10.235], [8.971, 5.458, 10.373], [5.053, -0.069, 12.604], [0.58, 0.2, 6.587], [8.138, 1.274, 12.691], [1.262, 1.297, 7.59], [8.175, 3.65, 8.018], [7.003, 2.709, 5.779], [7.097, 2.966, 10.622], [4.823, 6.066, 10.387], [0.353, 3.848, 6.43], [1.536, 0.612, 9.018], [5.041, 6.431, 7.497], [8.404, 7.616, 18.952], [3.737, 4.37, 6.659], [3.0, 7.323, 12.787], [5.783, 1.675, 6.088], [3.136, 2.977, 6.094], [8.452, 3.911, 12.514], [4.432, 2.27, 5.361], [3.211, 10.19, 10.732], [7.929, 3.869, 6.432], [3.291, 5.559, 10.402], [1.665, 0.013, 10.481], [6.676, 9.743, 8.046], [6.801, 7.912, 6.303], [5.627, 1.62, 7.723], [6.175, 0.134, 5.647], [4.631, 7.396, 12.68], [0.434, 5.36, 7.046], [0.163, 8.031, 6.353], [10.251, 8.514, 9.52], [0.717, 9.224, 10.575], [6.154, 2.778, 13.152], [2.291, 8.811, 12.894], [0.928, 6.899, 7.259], [2.892, 5.455, 8.837], [7.207, 5.324, 6.321], [5.419, 0.038, 14.16], [3.304, 3.738, 12.688], [3.222, 4.1, 11.104], [2.09, 4.384, 13.51], [9.206, 5.711, 16.404], [1.55, 0.52, 22.26], [10.294, 8.626, 24.27], [7.253, 9.459, 20.087], [5.317, 10.457, 20.127], [3.297, 1.937, 22.743], [0.532, 10.21, 16.866], [1.724, 0.695, 19.188], [6.798, 0.567, 24.214], [8.485, 4.83, 18.248], [10.295, 7.186, 22.746], [2.263, 4.3, 18.925], [3.331, 7.239, 17.021], [10.027, 8.816, 18.209], [5.046, 8.3, 22.456], [10.017, 9.628, 20.14], [1.497, 9.879, 20.472], [1.526, 8.271, 19.01], [5.046, 9.773, 23.844], [8.557, 5.772, 22.26], [3.296, 0.568, 24.216], [8.543, 8.298, 22.458], [1.178, 2.582, 19.497], [3.118, 2.348, 20.627], [0.548, 2.497, 17.668], [6.792, 8.626, 24.272], [5.046, 3.052, 22.452], [6.798, 5.816, 24.215], [5.046, 4.523, 23.843], [1.343, 5.914, 20.043], [8.424, 2.347, 18.456], [10.299, 5.817, 24.22], [3.296, 5.818, 24.218], [3.297, 8.628, 24.27], [8.557, 0.52, 22.26], [1.549, 5.77, 22.26], [10.298, 0.566, 24.218], [9.606, 1.438, 16.802], [2.399, 4.795, 16.512], [8.547, 3.049, 22.458], [3.494, 9.42, 20.545], [10.194, 1.786, 20.645], [0.779, 5.732, 17.923], [1.546, 8.298, 22.459], [1.67, 8.876, 15.252], [1.58, 6.537, 15.78], [3.295, 7.188, 22.745], [6.794, 7.187, 22.746], [1.547, 9.773, 23.845], [7.053, 4.578, 20.483], [10.454, 4.429, 20.219], [8.834, 3.464, 16.452], [5.051, 0.524, 22.259], [10.298, 3.376, 24.267], [8.547, 9.772, 23.845], [6.795, 3.377, 24.269], [1.549, 3.049, 22.456], [1.549, 4.522, 23.845], [8.563, 0.725, 19.993], [3.299, 3.376, 24.269], [5.135, 9.202, 18.589], [5.337, 5.389, 20.159], [6.796, 1.939, 22.744], [6.787, 7.158, 20.552], [10.272, 6.953, 20.655], [8.55, 4.522, 23.844], [3.644, 8.059, 18.924], [6.804, 1.414, 20.65], [8.715, 5.557, 20.157], [10.298, 1.936, 22.743], [5.048, 5.773, 22.258], [3.337, 6.64, 20.471], [1.821, 4.803, 17.701], [1.574, 0.291, 14.014], [1.686, 9.927, 16.228], [7.463, 8.14, 19.811], [4.506, 6.482, 17.061], [0.869, 3.976, 13.108], [8.51, 3.526, 17.785], [5.088, 5.972, 15.972], [7.444, 6.32, 15.836], [6.995, 0.059, 14.402], [2.878, 0.026, 16.497], [10.142, 7.51, 16.683], [6.492, 4.502, 14.738], [5.731, 3.914, 13.795], [0.498, 2.684, 13.454], [4.618, 1.411, 19.049], [0.059, 5.487, 15.054], [8.102, 0.8, 14.008], [4.56, 4.446, 13.389], [4.579, 1.144, 15.106], [2.615, 6.673, 14.171], [4.675, 3.732, 19.537], [1.856, 9.451, 13.989], [3.968, 0.029, 15.663], [4.563, 9.413, 15.069], [8.837, 10.453, 18.011], [9.069, 1.002, 14.926], [6.33, 5.627, 15.518], [4.168, 2.497, 19.712], [5.007, 6.391, 18.365]]}, "run_times": ["melt and quench of 2 cells with the learned potential PET-MAD, 64 runs (174 atoms): 2,327 to 4,877 s each on 4 vCPUs (AMD EPYC, Intel Xeon).", "r²SCAN relaxation, 128 runs (174 atoms): 106 to 581 s each on 16 vCPUs (AMD EPYC, Intel Xeon).", "HSE06 single point, 4 runs (174 atoms): 406 to 969 s each on 16 vCPUs (AMD EPYC, Intel Xeon)."]}